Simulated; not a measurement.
{"formula": "YAu4Sn2", "space_group": "R-3m", "property": "orbital make-up of the electronic states", "method": {"name": "r²SCAN, with Löwdin's projections of the states", "program": "our DFT code", "known_error": "In our tests on 61 crystals, our DFT code and VASP agreed within 0.05 eV on a centre and 1 point on a share nine times in ten, but another choice of orbitals often changes a share by 10 to 60% of itself, and typically moves a centre by 0.1 eV, or by 0.3 for an early metal's d and 0.7 for a metal's p."}, "notes": ["Our DFT code projects the states on free atoms' orbitals, made orthogonal by Löwdin's method, and our own script averages over energy, so counts and shares are approximate.", "A shell's centre is the mean energy of the middle 80% of its filled states, over all its element's atoms, and its marks are the means around their 10% and 90% points. Its count includes its share of the bonds, so a formally empty shell has one too.", "Energies are from the Fermi level, and states are counted down to −12 eV, or −17 for Y 4d, Sn 5s and Sn 5p. A shell may have gaps between its marks, so its centre is a mean and needn't be a level. Weight in a distant band can pull a mark far out, and the centre too.", "Densities of states are of both spins, and are converged to about 5%, except beside narrow peaks and in dips. Those at the Fermi level are averaged over about 0.1 eV, so beside a steep edge they take in its tail.", "The rest of the states lies in shells that aren't named, such as most elements' outer s, or in no orbital, as between the atoms. Most metals' empty p shells aren't projected on, so their neighbours' counts and shares take in part of that weight.", "The d shell of Y is wide enough to take in part of the neighbours' states, so its weight in the filled states and at the Fermi level can be too high.", "These states are calculated without spin–orbit coupling, which would split Au 5d and Sn 5p."], "structure": {"cell": {"a": 4.616, "c": 25.097}, "sites": [["Y", "3a", 0, 0, 0], ["Au", "6c", 0, 0, 0.1346], ["Au", "6c", 0, 0, 0.3936], ["Sn", "6c", 0, 0, 0.2438]], "relaxed_in": "r²SCAN", "starting_structure": "a calculated one from the Alexandria database"}, "values": {"filled_shells": {"Y 4d": {"electrons_per_atom": 2.1, "centre_eV": -2.86, "lower_mark_eV": -6.9, "upper_mark_eV": -0.4}, "Au 5d": {"electrons_per_atom": 9.7, "centre_eV": -4.76, "lower_mark_eV": -6.0, "upper_mark_eV": -3.3}, "Sn 5s": {"electrons_per_atom": 1.5, "centre_eV": -7.88, "lower_mark_eV": -9.8, "upper_mark_eV": -1.9}, "Sn 5p": {"electrons_per_atom": 3.0, "centre_eV": -3.64, "lower_mark_eV": -6.5, "upper_mark_eV": -0.6}}, "states_at_the_fermi_level_per_eV_per_atom": 0.43, "mean_states_per_eV_per_atom_in_ranges_from_the_fermi_level": {"−1.5 to 0 eV": 0.39, "−0.3 to 0 eV": 0.34, "0 to 0.3 eV": 0.46, "0 to 1.5 eV": 0.36}, "shares_at_the_fermi_level_percent": {"Sn 5p": 38, "Y 4d": 27, "Au 5d": 15, "Sn 5s": 4, "the rest": 17}, "states_at_the_fermi_level_per_eV_per_atom_of_its_element": {"Y 4d": 0.81, "Au 5d": 0.11, "Sn 5s": 0.054, "Sn 5p": 0.58}}, "ground_state": {"method": "r²SCAN", "program": "our DFT code", "energy_above_hull_meV_per_atom": 91, "magnetic_order": "none"}, "notes_on_the_results": {"notes": ["Within 1.5 eV of the Fermi level the density of states, per eV and atom and averaged over about 0.1 eV, is highest (0.46) at +0.15 eV. Within 1.5 eV of the Fermi level it is lowest (0.29) at +0.95 eV."]}, "run_times": {"this_property": ["Our DFT code, r²SCAN single point with density of states (7 atoms, 9×9×9 k-mesh, 17×17×17 k-mesh for the density of states): 47 s on 16 vCPUs (Intel Xeon)."]}}